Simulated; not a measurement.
{"formula": "Zr2CoNi", "space_group": "P-1", "property": "Bader charges", "method": {"name": "r²SCAN, with Bader's analysis of the density", "program": "our DFT code", "known_error": "In our tests on over 100 crystals, our DFT code's and VASP's mean charges of an element differed by 0.01 e in the median, and by about 0.3 e at most, in perchlorates, where our DFT code's match a calculation with all the electrons."}, "notes": ["A Bader charge is not an oxidation state: in a salt it's usually smaller, and in an alloy it also counts how the atoms share the space.", "Our own script averages the atoms' charges, and gives any maximum of the density on a bond between two like atoms of a non-metal or metalloid to those atoms.", "Electrons between the atoms, as in an electride, count as an atom's unless the density has a maximum there.", "The remaining notes are on the crystal's structure and ground state.", "r²SCAN puts the magnetic metals Cr, Fe and Co too low in energy beside many of their compounds, so one that has been made can seem unstable, most of all where that element is among its competing phases."], "caution": "The crystal's structure or ground state is in some doubt; see the notes after the results.", "structure": {"cell": {"a": 5.201, "b": 5.199, "c": 5.195, "alpha": 102.34, "beta": 101.62, "gamma": 101.67}, "sites": [["Zr", "2i", 0.2186, 0.3093, 0.045], ["Zr", "2i", 0.2247, 0.8025, 0.5685], ["Co", "2i", 0.3255, 0.8416, 0.0963], ["Ni", "2i", 0.3345, 0.3236, 0.5688]], "relaxed_in": "r²SCAN", "starting_structure": "a calculated one from the Alexandria database"}, "values": {"mean_charges_e": {"Zr": 1.4, "Co": -1.42, "Ni": -1.37}, "mean_basin_volumes_Å3": {"Zr": 14.5, "Co": 18.2, "Ni": 17.8}}, "ground_state": {"method": "r²SCAN", "program": "our DFT code", "energy_above_hull_meV_per_atom": 60, "magnetic_order": "none"}, "notes_on_the_results": {"notes": ["The remaining notes are on the crystal's structure and ground state.", "Another structure of this formula, one from the Materials Project in space group Amm2, lies 13 meV per atom below the crystal."]}, "run_times": {"this_property": ["Our DFT code, r²SCAN single point with Bader charges (8 atoms, 770 k-points): 20 s on 16 vCPUs (AMD EPYC)."]}}